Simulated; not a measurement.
{"formula": "Zr6AuBi", "space_group": "Pm-3", "property": "plasma frequency and Fermi velocity", "method": {"name": "r²SCAN", "program": "The DFT code and BoltzTraP2 26.3.1", "known_error": "In our tests on 28 metals, its plasma frequencies missed the measured ones by 13% in the median and were mostly too high, most of all in the magnets Fe and FeSn, at 1.7 and 2.6 times the measured."}, "notes": ["BoltzTraP2 interpolated the bands from 195 irreducible k-points. The sums over the Fermi surface are at 300 K, without spin–orbit coupling. The plasma frequency is Drude's, unscreened. All electrons are taken to have one mean free path λ, which isn't calculated. Correlations that make electrons heavier are left out."], "values": {"plasma_frequency_eV": 3.12, "rms_fermi_velocity_1e5_m_per_s": 3.69, "resistivity_times_mean_free_path_1e-16_ohm_m2": 19.1}, "structure": {"cell": {"a": 5.597}, "sites": [["Zr", "6f", 0.242, 0, 0.5], ["Au", "1a", 0, 0, 0], ["Bi", "1b", 0.5, 0.5, 0.5]], "relaxed_in": "r²SCAN", "starting_structure": "a calculated one from the Alexandria database"}, "ground_state": {"method": "r²SCAN", "program": "dft", "energy_above_hull_meV_per_atom": 18, "magnetic_order": "none"}, "notes_on_the_results": {"notes": ["On their own k-mesh, these sums have 0.60 states per eV and atom at the Fermi level."]}, "run_times": {"this_property": ["r²SCAN single point with band energies, 2 runs (8 atoms, 250 k-points): 15 s (bands at 35 k-points) and 17 s (bands at 88 k-points) on 4 vCPUs (AMD EPYC).", "r²SCAN single point with band energies, 3 runs (8 atoms, 250 k-points): from 9 s (bands at 195 k-points) to 17 s (bands at 320 k-points) on 16 vCPUs (AMD EPYC), summing to 40 s.", "BoltzTraP2, band interpolation and Boltzmann transport, 3 runs (8 atoms, 7 bands): from 3 s (35 irreducible k-points) to 3 s (195 irreducible k-points) on 4 vCPUs (AMD EPYC), summing to 9 s.", "Together these used 13 vCPU-minutes."]}}